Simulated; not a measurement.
{"formula": "Li2In2SiS6", "space_group": "Cc", "property": "relaxed structure and ground state", "method": {"name": "optB88-vdW", "program": "VASP 6.6.1", "in_general": "The crystal is relaxed with density functional theory in VASP, a plane-wave PAW code, using optB88-vdW, a nonlocal van der Waals functional, with spin. DFT starts from a learned potential's guess (PET-MAD or PET-OMat) where that lies near the starting structure, and from the starting structure too where the guess goes far. A few collinear magnetic orders are tried wherever a moment survives, and the relaxation keeps the starting symmetry unless such an order lowers it. All this is at 0 K, for perfectly ordered crystals, without zero-point energy, spin–orbit coupling or a Hubbard U. VASP gives the energies, forces and stresses, and our own optimiser moves the atoms and the cell, with the stress corrected for the finite cutoff."}, "values": {"volume_Å3_per_atom": 22.17, "density_g_per_cm3": 3.16, "formation_energy_eV_per_atom": -0.946, "band_gap_eV": 1.99, "least_direct_gap_eV": 1.99, "magnetic_order": "none"}, "structure": {"cell": {"a": 12.174, "b": 7.019, "c": 12.175, "beta": 110.35}, "sites": [["Li", "4a", 0, 0.1033, 0], ["Li", "4a", 0.2084, 0.2975, 0.6606], ["In", "4a", 0.0229, 0.3973, 0.3103], ["In", "4a", 0.3427, 0.0715, 0.0051], ["Si", "4a", 0.2748, 0.2344, 0.249], ["S", "4a", 0.0179, 0.2501, 0.4952], ["S", "4a", 0.1986, 0.2648, 0.0634], ["S", "4a", 0.2041, 0.0156, 0.7978], ["S", "4a", 0.2288, 0.4805, 0.327], ["S", "4a", 0.3934, 0.2358, 0.6181], ["S", "4a", 0.4606, 0.2451, 0.3039]], "relaxed_in": "optB88-vdW", "starting_structure": "a measured one from the Crystallography Open Database", "before_relaxation": {"space_group": "Cc", "cell": {"a": 12.074, "b": 7.022, "c": 12.08, "beta": 110.06}, "sites": [["Li", "4a", 0, 0.0979, 0], ["Li", "4a", 0.2106, 0.3069, 0.6538], ["In", "4a", 0.0235, 0.402, 0.3089], ["In", "4a", 0.3443, 0.0703, 0.0039], ["Si", "4a", 0.2761, 0.2326, 0.2491], ["S", "4a", 0.0171, 0.2553, 0.4912], ["S", "4a", 0.2023, 0.2611, 0.0637], ["S", "4a", 0.2066, 0.0141, 0.7994], ["S", "4a", 0.2287, 0.4776, 0.3252], ["S", "4a", 0.397, 0.2287, 0.6183], ["S", "4a", 0.4616, 0.2431, 0.3035]]}}, "measured": ["Measured at an unlisted temperature: a = 12.074 Å, b = 7.022 Å, c = 12.080 Å and β = 110.06° (Yin et al., Inorganic Chemistry, 2012; COD 4329223). The relaxed volume is 1.4% larger. In the measured cell, the relaxed fractional coordinates put every atom within 0.10 Å of its measured place."], "notes_on_the_results": {"notes": ["Relaxed Li₂In₂SiS₆: space group Cc, 22 atoms in the primitive cell, 22.17 Å³ per atom, 3.16 g/cm³", "Neighbours: Li1 and Li2 have 4 S at 2.49 to 2.60 Å [LiS₄, with angles of 87 to 123°]. In1 and In2 have 4 S at 2.50 to 2.55 Å [InS₄, with angles of 93 to 119°]. Si has 4 S (3 at 2.13 and 1 at 2.14 Å) [SiS₄ tetrahedron, angles 104 to 116°]. S1 has 2 Li at 2.49 and 2.51 Å and 2 In at 2.50 and 2.51 Å. S2, S3, S4 and S6 have 1 Si at 2.13 to 2.14 Å, 1 In at 2.51 to 2.55 Å and 1 Li at 2.50 to 2.60 Å. S5 has 2 In at 2.50 and 2.52 Å and 2 Li at 2.51 and 2.52 Å. The shortest Li–Si distance is 3.46 Å, In–Si 3.54 Å, In–In 3.76 Å, Li–In 3.81 Å and Li–Li 3.84 Å.", "DFT ends in this structure both from the starting structure and from a learned potential's guess.", "Formation energy: −0.946 eV per atom, from bcc Li (space group Im-3m), tetragonal In (space group I4/mmm), Si (space group Fd-3m) and orthorhombic S₈ (space group Fddd).", "Magnetism: no moments survive from a start with parallel spins.", "Band gap (optB88-vdW): 1.99 eV, direct, at Γ."]}, "run_times": {"this_calculation": ["The learned potential PET-MAD, first guess at the structure, which DFT may not use (22 atoms): 13 s on 4 vCPUs (AMD EPYC).", "VASP, optB88-vdW single point, 3 runs (22 atoms): from 79 s (15 k-points, spin-polarised, light settings) to 2.9 min (50 k-points) on 32 vCPUs, summing to 5.7 min.", "The learned potential PET-OMat, finite-difference Hessian to precondition DFT's relaxation, 2 runs (22 atoms): 14 s each on 4 vCPUs (AMD EPYC).", "VASP, optB88-vdW relaxation, 2 runs (22 atoms): 3.4 min (15 k-points, 3 steps) and 5.3 min (9 k-points, 5 steps) on 32 vCPUs.", "VASP, optB88-vdW single point with band energies (22 atoms, 24 k-points, bands at 59 k-points): 8.0 min on 32 vCPUs (Intel Xeon).", "Together these used 12 vCPU-hours."]}}